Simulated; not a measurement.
{"formula": "CaMg2Sb2", "space_group": "P-3m1", "property": "quasiparticle band gap", "method": {"name": "G₀W₀ from r²SCAN, without phonons or spin–orbit coupling, but for the values that name the coupling", "program": "dft", "known_error": "In our tests on 16 semiconductors with heavy atoms, none an oxide, G₀W₀ from r²SCAN missed the measured band gap by 0.2 eV on average without spin–orbit coupling, and by 0.13 with it."}, "notes": ["For the gap with spin–orbit coupling, each band edge is moved as the coupling moves it in r²SCAN.", "The DFT code gives the quasiparticle levels, and our own scripts extrapolate them in plane waves and k-points and interpolate them onto a denser mesh of k-points."], "structure": {"cell": {"a": 4.647, "c": 7.523}, "sites": [["Ca", "1a", 0, 0, 0], ["Mg", "2d", "1/3", "2/3", 0.3687], ["Sb", "2d", "1/3", "2/3", 0.7548]], "relaxed_in": "r²SCAN+rVV10", "starting_structure": "a measured one from the Crystallography Open Database"}, "values": {"band_gap_eV": 1.84, "gap_type": "indirect", "valence_top_at": "Γ", "conduction_bottom_at": "M", "least_direct_gap_eV": 2.5, "least_direct_gap_at": "Γ", "numerical_error_eV": 0.08, "quasiparticle_weight_at_valence_top": 0.78, "quasiparticle_weight_at_conduction_bottom": 0.78, "gap_between_the_same_states_in_r²SCAN_eV": 1.17, "gap_between_the_same_states_with_bare_exchange_eV": 5.7, "band_gap_with_spin_orbit_eV": 1.68, "least_direct_gap_with_spin_orbit_eV": 2.34}, "ground_state": {"method": "r²SCAN+rVV10", "program": "dft", "energy_above_hull_meV_per_atom": 0, "band_gap_eV": 1.14, "band_gap_with_spin_orbit_eV": 0.97, "magnetic_order": "none"}, "notes_on_the_results": {"notes": ["G₀W₀ starts from r²SCAN without rVV10, whose gap on this structure is 1.17 eV.", "On 100 k-points, with the screening and the empty bands cut off at 100 eV, G₀W₀'s gap is an unconverged 1.68 eV. Extrapolating the mesh, from 64 and 100 points, changes that by +0.04 eV. Extrapolating the basis, by runs with harder PAW files and cutoffs of up to 260 eV on a coarser mesh, and by a remainder that is fitted to higher cutoffs in small cells, changes it by +0.13 eV. The numerical error is about ±0.08 eV, mostly from the basis."]}, "run_times": {"this_property": ["G₀W₀@r²SCAN quasiparticle energies with their ground state, 5 runs (5 atoms): from 6 s (4 k-points, 350 bands, 100 eV screening cutoff) to 27 s (4 k-points, 1,376 bands, 260 eV screening cutoff) on 4 vCPUs (AMD EPYC), summing to 82 s.", "G₀W₀@r²SCAN quasiparticle energies with their ground state (5 atoms, 100 k-points, 350 bands, 100 eV screening cutoff): 14 s on 16 vCPUs (AMD EPYC).", "r²SCAN+rVV10 single point with band energies (5 atoms, 75 k-points, bands at 15 k-points): 5 s on 4 vCPUs (AMD EPYC).", "r²SCAN single point, 2 runs (5 atoms): 6 s (75 k-points) and 7 s (320 k-points) on 4 vCPUs (AMD EPYC).", "r²SCAN single point with band energies, 2 runs (5 atoms, 75 k-points): 6 s (bands at 21 k-points) and 8 s (bands at 68 k-points) on 4 vCPUs (AMD EPYC).", "r²SCAN+SOC single point with band energies (5 atoms, 75 k-points, with a search for the band edges over many further k-points): 7 s on 16 vCPUs (AMD EPYC).", "Together these used 13 vCPU-minutes."]}}